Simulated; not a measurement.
{"formula": "CaPdZn", "space_group": "C2/m", "property": "electric field gradients and quadrupole couplings", "method": {"name": "r²SCAN", "program": "our DFT code", "known_error": "In our tests on 74 crystals, 83 quadrupole couplings of various elements lay typically 10% from the measured ones, and within 25% four times in five, though small ones can be far off."}, "notes": ["The gradients are for atoms at rest. Vzz is the tensor's principal value of largest size. A coupling is the size of eQVzz/h, for the isotope's tabulated quadrupole moment Q (Stone, IAEA, INDC(NDS)-0833, 2021).", "The gradient at Pd is what is left of large parts that cancel. In our repeats of gradients over 0.3 × 10²¹ V/m² that passed our other checks, our DFT code's and VASP's sizes differed by over a quarter at 3 of 36 sites of Pd and 12 of 55 of Pt."], "caution": "Some of these results are doubtful; see the notes after them.", "structure": {"cell": {"a": 10.302, "b": 4.376, "c": 7.09, "beta": 130.74}, "sites": [["Ca", "4i", 0.0552, 0, 0.3088], ["Pd", "4i", 0.3336, 0, 0.2747], ["Zn", "4i", 0.3333, 0, 0.9051]], "relaxed_in": "r²SCAN", "starting_structure": "a calculated one from the Alexandria database"}, "values": {"sites": {"Ca": {"Vzz_1e21_V_per_m2": 0.54, "asymmetry": 0.97, "isotope": "43Ca", "quadrupole_coupling_size_MHz": 0.534, "highest_NQR_line_MHz": 0.103}, "Pd": {"Vzz_1e21_V_per_m2": -6.16, "asymmetry": 0.79, "isotope": "105Pd", "quadrupole_coupling_size_MHz": 98.3, "highest_NQR_line_MHz": 26.9}, "Zn": {"Vzz_1e21_V_per_m2": -2.58, "asymmetry": 0.85, "Vzz_axis": "along b", "isotope": "67Zn", "quadrupole_coupling_size_MHz": 7.6, "highest_NQR_line_MHz": 2.06}}}, "ground_state": {"method": "r²SCAN", "program": "our DFT code", "energy_above_hull_meV_per_atom": 43, "magnetic_order": "none"}, "notes_on_the_results": {"notes": ["At Ca and Pd, a coarser mesh of k-points may change the gradient by up to a quarter, or by 0.04 × 10²¹ V/m² where it is small.", "Where the asymmetry is near 1, Vzz's sign and axis say little.", "The remaining notes are on the crystal's structure and ground state.", "The crystal lies 43 meV per atom above another structure of this formula, one from the Materials Project in space group Pnma."]}, "run_times": {"this_property": ["Our DFT code, r²SCAN single point with electric field gradients, 2 runs (6 atoms): 30 s (1,728 k-points) and 69 s (3,456 k-points) on 16 vCPUs (Intel Xeon)."]}}